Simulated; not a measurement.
{"formula": "NaCuPO4", "space_group": "P2_12_12_1", "property": "effective masses", "method": {"name": "r²SCAN without spin–orbit coupling or phonons, as the bare bands' conductivity masses, averaged over each edge's carriers at 300 K", "program": "The DFT code and BoltzTraP2 26.3.1", "known_error": "We have no test on magnets or on bands as narrow as its electrons' and holes', whose masses depend strongly on the functional, and whose real carriers often hop as small polarons."}, "notes": ["A carrier's mass is the harmonic mean over directions.", "The distance to the next band is the least at one k-point, among the states within 0.1 eV of the edge.", "The moments are held in their order, which a real crystal may have lost at 300 K. Another order, even of nearly the same energy, can halve or double a heavy mass.", "Values are capped at 50 mₑ. A heavier mass is only rough, and the interpolation's noise can make it far too light.", "Coordinates of k are in the reciprocal axes of the conventional cell.", "The remaining notes are on the crystal's structure and ground state.", "A real form can lie above another if it is made at high pressure or temperature. DFT can also misrank two forms, as r²SCAN puts rutile above anatase, and hcp Co above bcc.", "r²SCAN can choose the wrong magnetic order, or give one to a crystal that really has none."], "caution": "Some of these results are doubtful; see the notes after them.", "values": {"electron_mass_mₑ": 27, "electron_masses_by_direction_mₑ": {"along c": 18, "along a": 24, "along b": "over 50"}, "electron_density_of_states_mass_mₑ": 20, "effective_density_of_conduction_states_at_300_K_per_cm3": 2.2e+21, "conduction_bottom_at": "zone-boundary point k = (0.5, 0.5, 0)", "distance_to_the_next_conduction_band_of_its_spin_eV": 0.0, "hole_mass_mₑ": 8.1, "hole_masses_by_direction_mₑ": {"along a": 6.1, "along b": 9.7, "along c": 9.8}, "hole_density_of_states_mass_mₑ": 6.6, "effective_density_of_valence_states_at_300_K_per_cm3": 4.2e+20, "valence_top_at": "zone-boundary point k = (0.5, 0.5, 0)", "distance_to_the_next_valence_band_of_its_spin_eV": 0.0}, "structure": {"cell": {"a": 4.777, "b": 7.174, "c": 9.702}, "sites": [["Na", "4a", 0.0177, 0.2302, 0.1869], ["Cu", "4a", -0.0048, 0.0646, 0.5451], ["P", "4a", 0.0694, 0.9762, 0.8675], ["O", "4a", 0.1684, 0.037, 0.7234], ["O", "4a", 0.202, 0.7809, 0.8949], ["O", "4a", 0.2131, 0.1077, 0.9728], ["O", "4a", 0.2496, 0.5215, 0.1212]], "relaxed_in": "r²SCAN", "starting_structure": "a calculated one from the Materials Project"}, "ground_state": {"method": "r²SCAN", "program": "dft", "energy_above_hull_meV_per_atom": 6, "magnetic_order": "antiferromagnetic"}, "notes_on_the_results": {"notes": ["Electrons, whose edge lies at the zone-boundary point k = (0.5, 0.5, 0): 17.9 mₑ along c, 23.9 along a and 75 along b, with a harmonic mean of 27.0. Their density-of-states mass, with all bands and valleys, is 19.7 mₑ. At the edge's own wavevector, the next band of its spin lies 0.06 eV higher. Among the states within 0.1 eV of the edge, that vertical distance falls to zero.", "The gap of these bands, 1.69 eV, is well under HSE06's, 4.05, but HSE06 can overstate the gaps of such compounds, so either may be the nearer.", "The remaining notes are on the crystal's structure and ground state.", "The crystal lies 6 meV per atom above another structure of this formula, a measured one (COD 2001497) in space group P2_1/c.", "Without a U, the gap in r²SCAN of a compound with moments on an open d shell can be several times too narrow."]}, "run_times": {"this_property": ["r²SCAN single point with band energies, 5 runs (28 atoms, 120 k-points, spin-polarised): from 46 s (bands at 1 k-point) to 2.6 min (bands at 320 k-points) on 16 vCPUs (AMD EPYC), summing to 9.4 min.", "BoltzTraP2, band interpolation and Boltzmann transport (28 atoms, 14 bands, 279 irreducible k-points): 7 s on 4 vCPUs (AMD EPYC).", "Together these used 2.5 vCPU-hours."]}}